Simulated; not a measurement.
{"formula": "Y3Bi2Se", "space_group": "P-3m1", "property": "Bader charges", "method": {"name": "r²SCAN+rVV10, with Bader's analysis of the density", "program": "our DFT code", "known_error": "In our tests on over 100 crystals, our DFT code's and VASP's mean charges of an element differed by 0.01 e in the median, and by about 0.3 e at most, in perchlorates, where our DFT code's match a calculation with all the electrons."}, "notes": ["A Bader charge is not an oxidation state: in a salt it's usually smaller, and in an alloy it also counts how the atoms share the space.", "Our own script averages the atoms' charges, and gives any maximum of the density on a bond between two like atoms of a non-metal or metalloid to those atoms.", "Electrons between the atoms, as in an electride, count as an atom's unless the density has a maximum there.", "The values leave out spin–orbit coupling."], "values": {"mean_charges_e": {"Y": 1.7, "Bi": -1.73, "Se": -1.63}, "mean_basin_volumes_Å3": {"Y": 17.1, "Bi": 43.0, "Se": 34.1}}, "structure": {"cell": {"a": 4.325, "c": 10.573}, "sites": [["Y", "1a", 0, 0, 0], ["Y", "2d", "1/3", "2/3", 0.3495], ["Bi", "2d", "1/3", "2/3", 0.8246], ["Se", "1b", 0, 0, 0.5]], "relaxed_in": "r²SCAN+rVV10", "starting_structure": "a calculated one from the Open Quantum Materials Database"}, "ground_state": {"method": "r²SCAN+rVV10", "program": "our DFT code", "energy_above_hull_meV_per_atom": 18, "magnetic_order": "none"}, "run_times": {"this_property": ["Our DFT code, r²SCAN+rVV10 single point with Bader charges (6 atoms, 576 k-points): 18 s on 4 vCPUs (AMD EPYC)."]}}